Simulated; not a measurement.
{"formula": "MgNi2Al2", "space_group": "P4/mbm", "property": "relaxed structure and formation energy", "method": {"name": "r²SCAN", "program": "dft", "known_error": "On alloys and other crystals with few anions or none in our tests, it missed measured formation enthalpies by 0.05 eV per atom and volumes by 1.5% on average. Its competing phases and elements may have used any of our builds. Put on one zero, their energies agreed within 0.13 meV per atom in nine of ten, but about one magnetic run in fifty ended in another state."}, "notes": ["A learned potential took the relaxation's first steps, and DFT finished it. No distortion of lower symmetry was looked for, except any that an order of spins or orbitals brings, so the crystal may be unstable against one.", "The hull is built from a list of measured and predicted phases of these elements, in the same method. Most of those were relaxed by a learned potential and then loosely by DFT, which in a few left the potential's cell as it was.", "In our tests the cohesive energies of 22 transition metals missed by 0.4 eV per atom on average, and a compound carries its elements' errors in proportion.", "The states at the Fermi level are averaged over about 0.1 eV.", "The formation energy is relative to hcp Mg, ferromagnetic fcc Ni and fcc Al.", "Our list of phases has no other structure of this formula, so none was compared."], "structure": {"cell": {"a": 6.932, "c": 2.802}, "sites": [["Mg", "2a", 0, 0, 0], ["Ni", "4g", 0.1443, 0.6443, 0], ["Al", "4h", 0.3516, 0.8516, 0.5]], "relaxed_in": "r²SCAN", "before_relaxation": {"source": "a calculated one from the Alexandria database", "space_group": "P4/mbm", "cell": {"a": 6.944, "c": 2.874}, "sites": [["Mg", "2a", 0, 0, 0], ["Ni", "4g", 0.1448, 0.6448, 0], ["Al", "4h", 0.3519, 0.8519, 0.5]]}}, "values": {"formation_energy_eV_per_atom": -0.46, "energy_above_hull_meV_per_atom": 81, "cohesive_energy_eV_per_atom": 4.1, "band_gap_eV": 0.0, "states_at_fermi_level_per_eV_per_atom": 0.32, "unenhanced_sommerfeld_coefficient_mJ_per_K2_per_mol_of_atoms": 0.75, "density_g_per_cm3": 4.83, "volume_Å3_per_atom": 13.46, "magnetic_order": "none", "dimensions_of_bonding": 3, "is_polar": false, "nearest_neighbours_Å": {"Ni–Al": 2.47, "Mg–Ni": 2.66}, "neighbours": {"Mg": "4 Ni at 2.66 Å, 2 Mg at 2.80 Å and 8 Al at 2.99 Å", "Ni": "6 Al at 2.47 Å, 2 Mg at 2.66 Å and 3 Ni (2 at 2.80 and 1 at 2.83 Å)", "Al": "6 Ni at 2.47 Å, 3 Al (2 at 2.80 and 1 at 2.91 Å) and 4 Mg at 2.99 Å"}, "lowest_mixture_of_other_formulas": [{"formula": "NiAl", "space_group": "Pm-3m", "share_of_atoms": 0.8, "formation_energy_eV_per_atom": -0.676, "structure_is_from": "the Materials Project"}, {"formula": "Mg", "share_of_atoms": 0.2}], "energy_above_that_mixture_meV_per_atom": 81}, "notes_on_the_results": {"notes": ["No lower state came from starting with parallel spins."]}, "run_times": {"relaxation_and_ground_state": ["The learned potential PET-OMat, first guess at the structure, which DFT may not use (10 atoms): 10 s on 4 vCPUs (AMD EPYC).", "r²SCAN single point, 5 runs (10 atoms): from 7 s (252 k-points, light settings) to 13 s (252 k-points, spin-polarised, light settings) on 4 vCPUs (AMD EPYC), summing to 51 s.", "r²SCAN relaxation (10 atoms, 288 k-points, 6 steps): 13 s on 4 vCPUs (AMD EPYC).", "r²SCAN relaxation (10 atoms, 600 k-points, 5 steps): 9 s on 16 vCPUs (AMD EPYC).", "r²SCAN single point with band energies (10 atoms, 350 k-points, bands at 178 k-points): 7 s on 16 vCPUs (AMD EPYC).", "Together these used 9.2 vCPU-minutes."]}}